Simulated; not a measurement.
{"formula": "Cu3In3SiSe8", "space_group": "P-4", "property": "band gap under pressure", "method": {"name": "r²SCAN+rVV10, from cells of slightly less and more volume with the shape and atoms relaxed, at 0 K", "program": "dft", "known_error": "In our tests of r²SCAN on nine mostly stiff crystals without moments, the gap's dE/d ln V was on average 1.0 eV from the measured one and its dE/dP 7 meV per GPa, though a soft crystal's error per GPa can be many times that."}, "notes": ["The remaining notes are on the crystal's structure and ground state.", "r²SCAN+rVV10 puts Cu's and Ag's filled d levels too high, so such a compound's gap is typically 0.6 to 1.1 eV too narrow, and can close."], "structure": {"cell": {"a": 5.76, "c": 10.985}, "sites": [["Cu", "1a", 0, 0, 0], ["Cu", "2g", 0, 0.5, 0.2668], ["In", "1c", 0.5, 0.5, 0], ["In", "2g", 0, 0.5, 0.7353], ["Si", "1b", 0, 0, 0.5], ["Se", "4h", 0.2211, 0.2524, 0.1327], ["Se", "4h", 0.2316, 0.7394, 0.3986]], "relaxed_in": "r²SCAN+rVV10", "starting_structure": "a calculated one from the Materials Project"}, "values": {"gap_slope_with_pressure_meV_per_GPa": 45.0, "gap_slope_with_log_volume_eV": -2.42, "least_direct_gap_slope_with_log_volume_eV": -2.42, "hydrostatic_bulk_modulus_GPa": 53.8}, "ground_state": {"method": "r²SCAN+rVV10", "program": "dft", "energy_above_hull_meV_per_atom": 6, "band_gap_eV": 0.69, "magnetic_order": "none"}, "notes_on_the_results": {"notes": ["With 2% less and more volume (steps of 0.02 in ln V), and the shape and atoms relaxed, the pressure changes by +1.13 and −1.03 GPa, which is a bulk modulus of 53.8 GPa. Each 1% of volume changes a by 0.36% and c by 0.28%.", "The r²SCAN+rVV10 gap changes by +49 meV when squeezed and by −48 meV when stretched, so dE/d ln V is −2.42 eV and dE/dP is 45.0 meV per GPa.", "The gap stays direct, so the least direct gap has nearly the same slope."]}, "run_times": {"this_property": ["r²SCAN+rVV10 relaxation in a fixed cell, 5 runs (15 atoms, 100 k-points): from 16 s (1 step) to 31 s (4 steps) on 16 vCPUs (AMD EPYC), summing to 2.0 min.", "r²SCAN+rVV10 single point with band energies, 3 runs (15 atoms, 64 k-points, bands at 52 k-points): 16 to 20 s each on 16 vCPUs (AMD EPYC), summing to 52 s.", "Together these used 46 vCPU-minutes."]}}